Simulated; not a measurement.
{"series": "Ag adatoms at a close-packed step of metals' fcc (100) faces", "what_changes": "the substrate's metal", "about": "These values are gathered from the members' own records, and the series may have further members that aren't given here. A pair of members is compared in the methods that have both. The methods disagree on it if two put it in opposite orders, each by more than any stated margin, and it's otherwise too close to tell if one is within that margin. Signs are counted likewise. A percentage is null where the mean size is within the margin. Agreement between methods doesn't show that they're right.", "quantities": [{"quantity": "barrier for hopping along the step's foot, in eV", "methods_and_checks": ["Plane-wave PAW in the DFT code. Sites and paths were searched on a learned potential that was corrected to each member's first method, and were converged in every semilocal one, while any hybrid's values are single points. The steps lie only four to six rows apart, and wider terraces weren't tried. That, the slab's thinness and its k-mesh can each move a small value by a large part of itself. A barrier for hopping is the highest saddle on the lowest route that was found from the adatom's lowest site to a copy of it, less that site's energy. Against 5 measured barriers along steps, r²SCAN+rVV10's median error is 35% (0.27 eV), and against 10 measured Ehrlich–Schwoebel barriers it is 0.15 eV (120% of their mean size), with 0.68 eV the worst. PBEsol's are 39% and 136%, and RPBE's 30% and 98%. Always guessing the median measured value would err by 18% and 0.05 eV (44%), so both miss our marks. It was noticed afterwards that one measured descent probably counts from a trap at the step's brink. Counted so, r²SCAN+rVV10's median error falls to 0.10 eV (85%), which still misses. Real steps have kinks, at which descent can be easier."], "members": [{"member": "Al(100)", "r²SCAN+rVV10": 0.408, "PBEsol": 0.408, "RPBE": 0.322}, {"member": "fcc Co(100)", "RPBE": 0.133, "r²SCAN+rVV10": 0.171}, {"member": "Ni(100)", "RPBE": 0.162, "r²SCAN+rVV10": 0.244}, {"member": "Cu(100)", "r²SCAN+rVV10": 0.256, "PBEsol": 0.264, "RPBE": 0.19}, {"member": "Rh(100)", "note": "Its own record lists a doubt.", "PBEsol": 0.332, "r²SCAN+rVV10": 0.313, "RPBE": 0.232}, {"member": "Pd(100)", "note": "Its own record lists a doubt.", "PBEsol": 0.351, "r²SCAN+rVV10": 0.345, "RPBE": 0.262}, {"member": "Ag(100)", "r²SCAN+rVV10": 0.316, "PBEsol": 0.332, "RPBE": 0.22}, {"member": "Ir(100)", "r²SCAN+rVV10": 0.333, "PBEsol": 0.365, "RPBE": 0.25}, {"member": "Pt(100)", "note": "Its own record lists a doubt.", "r²SCAN+rVV10": 0.345, "PBEsol": 0.372, "RPBE": 0.264}, {"member": "Au(100)", "r²SCAN+rVV10": 0.359, "PBEsol": 0.391, "RPBE": 0.265}], "agreement": {"margin": 0.02, "RPBE against r²SCAN+rVV10": {"on_each_member's_sign": {"agree": 10, "disagree": 0}, "on_each_pair's_order": {"agree": 35, "disagree": 0, "too_close_to_tell": 10}, "mean_difference": -0.079, "mean_absolute_difference_as_percent_of_the_mean_size": 25.6, "mean_absolute_difference_in_changes_between_members_as_percent_of_their_mean_size": 21.5}, "PBEsol against r²SCAN+rVV10": {"on_each_member's_sign": {"agree": 8, "disagree": 0}, "on_each_pair's_order": {"agree": 17, "disagree": 0, "too_close_to_tell": 11}, "mean_difference": 0.0175, "mean_absolute_difference_as_percent_of_the_mean_size": 5.2, "mean_absolute_difference_in_changes_between_members_as_percent_of_their_mean_size": 29.7}}}, {"quantity": "Ehrlich–Schwoebel barrier, by a hop, in eV", "methods_and_checks": ["Plane-wave PAW in the DFT code. Sites and paths were searched on a learned potential that was corrected to each member's first method, and were converged in every semilocal one, while any hybrid's values are single points. The steps lie only four to six rows apart, and wider terraces weren't tried. That, the slab's thinness and its k-mesh can each move a small value by a large part of itself. An Ehrlich–Schwoebel barrier is the descent's saddle less that of the terrace's hop. Against 5 measured barriers along steps, r²SCAN+rVV10's median error is 35% (0.27 eV), and against 10 measured Ehrlich–Schwoebel barriers it is 0.15 eV (120% of their mean size), with 0.68 eV the worst. PBEsol's are 39% and 136%, and RPBE's 30% and 98%. Always guessing the median measured value would err by 18% and 0.05 eV (44%), so both miss our marks. It was noticed afterwards that one measured descent probably counts from a trap at the step's brink. Counted so, r²SCAN+rVV10's median error falls to 0.10 eV (85%), which still misses. Real steps have kinks, at which descent can be easier."], "members": [{"member": "Al(100)", "r²SCAN+rVV10": 0.108, "PBEsol": 0.109, "RPBE": 0.026}, {"member": "fcc Co(100)", "RPBE": 0.189, "r²SCAN+rVV10": 0.235}, {"member": "Ni(100)", "RPBE": 0.155, "r²SCAN+rVV10": 0.455}, {"member": "Cu(100)", "r²SCAN+rVV10": 0.339, "PBEsol": 0.314, "RPBE": 0.205}, {"member": "Rh(100)", "note": "Its own record lists a doubt.", "PBEsol": 0.271, "r²SCAN+rVV10": 0.346, "RPBE": 0.195}, {"member": "Pd(100)", "note": "Its own record lists a doubt.", "PBEsol": 0.24, "r²SCAN+rVV10": 0.338, "RPBE": 0.189}, {"member": "Ag(100)", "r²SCAN+rVV10": 0.267, "PBEsol": 0.223, "RPBE": 0.109}, {"member": "Ir(100)", "r²SCAN+rVV10": 0.23, "PBEsol": 0.173, "RPBE": 0.117}, {"member": "Pt(100)", "note": "Its own record lists a doubt.", "r²SCAN+rVV10": 0.149, "PBEsol": 0.098, "RPBE": 0.039}, {"member": "Au(100)", "r²SCAN+rVV10": 0.204, "PBEsol": 0.159, "RPBE": 0.082}], "agreement": {"margin": 0.02, "RPBE against r²SCAN+rVV10": {"on_each_member's_sign": {"agree": 10, "disagree": 0}, "on_each_pair's_order": {"agree": 31, "disagree": 5, "too_close_to_tell": 9}, "mean_difference": -0.137, "mean_absolute_difference_as_percent_of_the_mean_size": 51.1, "mean_absolute_difference_in_changes_between_members_as_percent_of_their_mean_size": 56.8}, "PBEsol against r²SCAN+rVV10": {"on_each_member's_sign": {"agree": 8, "disagree": 0}, "on_each_pair's_order": {"agree": 22, "disagree": 0, "too_close_to_tell": 6}, "mean_difference": -0.0493, "mean_absolute_difference_as_percent_of_the_mean_size": 20.0, "mean_absolute_difference_in_changes_between_members_as_percent_of_their_mean_size": 32.3}}}, {"quantity": "Ehrlich–Schwoebel barrier, by exchange, in eV", "methods_and_checks": ["Plane-wave PAW in the DFT code. Sites and paths were searched on a learned potential that was corrected to each member's first method, and were converged in every semilocal one, while any hybrid's values are single points. The steps lie only four to six rows apart, and wider terraces weren't tried. That, the slab's thinness and its k-mesh can each move a small value by a large part of itself. An Ehrlich–Schwoebel barrier is the descent's saddle less that of the terrace's hop. Against 5 measured barriers along steps, r²SCAN+rVV10's median error is 35% (0.27 eV), and against 10 measured Ehrlich–Schwoebel barriers it is 0.15 eV (120% of their mean size), with 0.68 eV the worst. PBEsol's are 39% and 136%, and RPBE's 30% and 98%. Always guessing the median measured value would err by 18% and 0.05 eV (44%), so both miss our marks. It was noticed afterwards that one measured descent probably counts from a trap at the step's brink. Counted so, r²SCAN+rVV10's median error falls to 0.10 eV (85%), which still misses. Real steps have kinks, at which descent can be easier."], "members": [{"member": "Al(100)", "r²SCAN+rVV10": 0.095, "PBEsol": -0.026, "RPBE": 0.241}, {"member": "fcc Co(100)", "RPBE": 0.751, "r²SCAN+rVV10": 0.596}, {"member": "Ni(100)", "RPBE": 0.723, "r²SCAN+rVV10": 0.774}, {"member": "Cu(100)", "r²SCAN+rVV10": 0.382, "PBEsol": 0.372, "RPBE": 0.403}, {"member": "Pd(100)", "note": "Its own record lists a doubt.", "PBEsol": 0.556, "r²SCAN+rVV10": 0.54, "RPBE": 0.545}, {"member": "Ag(100)", "r²SCAN+rVV10": 0.06, "PBEsol": 0.091, "RPBE": 0.12}, {"member": "Au(100)", "r²SCAN+rVV10": -0.011, "PBEsol": 0.053, "RPBE": 0.022}], "agreement": {"margin": 0.02, "RPBE against r²SCAN+rVV10": {"on_each_member's_sign": {"agree": 6, "disagree": 0, "too_close_to_tell": 1}, "on_each_pair's_order": {"agree": 20, "disagree": 1}, "mean_difference": 0.0527, "mean_absolute_difference_as_percent_of_the_mean_size": 19.2, "mean_absolute_difference_in_changes_between_members_as_percent_of_their_mean_size": 24.3}, "PBEsol against r²SCAN+rVV10": {"on_each_member's_sign": {"agree": 3, "disagree": 1, "too_close_to_tell": 1}, "on_each_pair's_order": {"agree": 8, "disagree": 2}, "mean_difference": -0.004, "mean_absolute_difference_as_percent_of_the_mean_size": 22.2, "mean_absolute_difference_in_changes_between_members_as_percent_of_their_mean_size": 28.9}}}, {"quantity": "energy at the step's foot, from the terrace, in eV", "methods_and_checks": ["Plane-wave PAW in the DFT code. Sites and paths were searched on a learned potential that was corrected to each member's first method, and were converged in every semilocal one, while any hybrid's values are single points. The steps lie only four to six rows apart, and wider terraces weren't tried. That, the slab's thinness and its k-mesh can each move a small value by a large part of itself. It is negative where the step's foot binds the adatom more strongly than the terrace does. It wasn't checked against measurements."], "members": [{"member": "Al(100)", "r²SCAN+rVV10": -0.196, "PBEsol": -0.199, "RPBE": -0.112}, {"member": "fcc Co(100)", "RPBE": -0.241, "r²SCAN+rVV10": -0.535}, {"member": "Ni(100)", "RPBE": -0.246, "r²SCAN+rVV10": -0.29}, {"member": "Cu(100)", "r²SCAN+rVV10": -0.407, "PBEsol": -0.391, "RPBE": -0.249}, {"member": "Rh(100)", "note": "Its own record lists a doubt.", "PBEsol": -0.309, "r²SCAN+rVV10": -0.299, "RPBE": -0.189}, {"member": "Pd(100)", "note": "Its own record lists a doubt.", "PBEsol": -0.327, "r²SCAN+rVV10": -0.341, "RPBE": -0.216}, {"member": "Ag(100)", "r²SCAN+rVV10": -0.319, "PBEsol": -0.303, "RPBE": -0.166}, {"member": "Ir(100)", "r²SCAN+rVV10": -0.215, "PBEsol": -0.213, "RPBE": -0.093}, {"member": "Pt(100)", "note": "Its own record lists a doubt.", "r²SCAN+rVV10": -0.198, "PBEsol": -0.174, "RPBE": -0.097}, {"member": "Au(100)", "r²SCAN+rVV10": -0.236, "PBEsol": -0.215, "RPBE": -0.111}], "agreement": {"margin": 0.02, "RPBE against r²SCAN+rVV10": {"on_each_member's_sign": {"agree": 10, "disagree": 0}, "on_each_pair's_order": {"agree": 32, "disagree": 2, "too_close_to_tell": 11}, "mean_difference": 0.132, "mean_absolute_difference_as_percent_of_the_mean_size": 43.3, "mean_absolute_difference_in_changes_between_members_as_percent_of_their_mean_size": 56.9}, "PBEsol against r²SCAN+rVV10": {"on_each_member's_sign": {"agree": 8, "disagree": 0}, "on_each_pair's_order": {"agree": 21, "disagree": 0, "too_close_to_tell": 7}, "mean_difference": 0.01, "mean_absolute_difference_as_percent_of_the_mean_size": 4.8, "mean_absolute_difference_in_changes_between_members_as_percent_of_their_mean_size": 15.7}}}, {"quantity": "adsorption energy at the step's foot, in eV", "methods_and_checks": ["Plane-wave PAW in the DFT code. Sites and paths were searched on a learned potential that was corrected to each member's first method, and were converged in every semilocal one, while any hybrid's values are single points. The steps lie only four to six rows apart, and wider terraces weren't tried. That, the slab's thinness and its k-mesh can each move a small value by a large part of itself. An adsorption energy is from the clean slab and the free atom, and is negative where the atom binds. Against 26 measured adsorption energies of metal atoms, nearly all on metals, r²SCAN+rVV10's median error is 26% (0.53 eV; always guessing the measured median gives 15%), and it binds too strongly in 21. That misses our mark of 10%."], "members": [{"member": "Al(100)", "r²SCAN+rVV10": -3.093, "PBEsol": -3.177, "RPBE": -2.227}, {"member": "fcc Co(100)", "RPBE": -2.288, "r²SCAN+rVV10": -3.266}, {"member": "Ni(100)", "RPBE": -2.375, "r²SCAN+rVV10": -3.359}, {"member": "Cu(100)", "r²SCAN+rVV10": -3.237, "PBEsol": -3.153, "RPBE": -2.156}, {"member": "Rh(100)", "note": "Its own record lists a doubt.", "PBEsol": -3.45, "r²SCAN+rVV10": -3.523, "RPBE": -2.43}, {"member": "Pd(100)", "note": "Its own record lists a doubt.", "PBEsol": -3.365, "r²SCAN+rVV10": -3.464, "RPBE": -2.343}, {"member": "Ag(100)", "r²SCAN+rVV10": -2.916, "PBEsol": -2.834, "RPBE": -1.818}, {"member": "Ir(100)", "r²SCAN+rVV10": -3.746, "PBEsol": -3.637, "RPBE": -2.591}, {"member": "Pt(100)", "note": "Its own record lists a doubt.", "r²SCAN+rVV10": -3.65, "PBEsol": -3.506, "RPBE": -2.491}, {"member": "Au(100)", "r²SCAN+rVV10": -3.152, "PBEsol": -3.044, "RPBE": -2.004}], "agreement": {"margin": 0.02, "all methods": {"on_each_member's_sign": {"agree": 10, "disagree": 0}, "on_each_pair's_order": {"agree": 42, "disagree": 3}}, "RPBE against r²SCAN+rVV10": {"on_each_member's_sign": {"agree": 10, "disagree": 0}, "on_each_pair's_order": {"agree": 42, "disagree": 3}, "mean_difference": 1.07, "mean_absolute_difference_as_percent_of_the_mean_size": 32.0, "mean_absolute_difference_in_changes_between_members_as_percent_of_their_mean_size": 34.4}, "PBEsol against r²SCAN+rVV10": {"on_each_member's_sign": {"agree": 8, "disagree": 0}, "on_each_pair's_order": {"agree": 26, "disagree": 2}, "mean_difference": 0.0769, "mean_absolute_difference_as_percent_of_the_mean_size": 2.9, "mean_absolute_difference_in_changes_between_members_as_percent_of_their_mean_size": 18.8}}}]}